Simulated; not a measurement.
{"formula": "La6MnTe2", "space_group": "P-62m", "property": "electric field gradients and quadrupole couplings", "method": {"name": "r²SCAN+rVV10", "program": "dft", "known_error": "In our tests on 74 crystals, none a known magnet or with a U, 83 quadrupole couplings lay typically 10% from the measured ones, but small ones can be far off, and in four salts with nearly degenerate d orbitals Fe's Mössbauer splittings were mostly 1.6 to 3 times too large."}, "notes": ["The gradients are for atoms at rest. Vzz is the tensor's principal value of largest size. A coupling is the size of eQVzz/h, for the isotope's tabulated quadrupole moment Q (Stone, IAEA, INDC(NDS)-0833, 2021). A site's number counts its element's sites in the structure's order.", "Spin–orbit coupling is left out, which can move the gradients at and beside Te. In our tests it moved some heavy elements' by next to nothing, and Bi's in Bi₂Se₃ by over half.", "The gradients are those of the magnetic state, whose order, uneven filling of the orbitals or slight distortion can give a site a gradient or an asymmetry that the structure's symmetry forbids. Where it makes a site's atoms differ, the largest is given. An NQR line leaves out the hyperfine field of that order, which would split it.", "The remaining notes are on the crystal's structure and ground state.", "r²SCAN+rVV10 can give a metal moments that are too large, or that the real one lacks, and can choose the wrong order."], "caution": "Some of these results are doubtful; see the notes after them.", "values": {"sites": {"La1": {"Vzz_1e21_V_per_m2": -2.16, "asymmetry": 0.82, "isotope": "139La", "quadrupole_coupling_size_MHz": 10.8, "highest_NQR_line_MHz": 2.15}, "La2": {"Vzz_1e21_V_per_m2": -3.06, "asymmetry": 0.12, "isotope": "139La", "quadrupole_coupling_size_MHz": 15.3, "highest_NQR_line_MHz": 3.26}, "Mn": {"Vzz_1e21_V_per_m2": 2.71, "asymmetry": 0.0, "Vzz_axis": "along c", "isotope": "55Mn", "quadrupole_coupling_size_MHz": 21.6, "highest_NQR_line_MHz": 6.48}, "Te": {"Vzz_1e21_V_per_m2": -2.41, "asymmetry": 0.0}}}, "structure": {"cell": {"a": 8.753, "c": 4.321}, "sites": [["La", "3f", 0.4154, 0, 0], ["La", "3g", 0.753, 0, 0.5], ["Mn", "1a", 0, 0, 0], ["Te", "2d", "1/3", "2/3", 0.5]], "relaxed_in": "r²SCAN+rVV10", "starting_structure": "a calculated one from the Alexandria database"}, "ground_state": {"method": "r²SCAN+rVV10", "program": "dft", "energy_above_hull_meV_per_atom": 41, "magnetic_order": "ferrimagnetic"}, "notes_on_the_results": {"notes": ["By Löwdin's projections, Mn's d orbitals hold 5.46 electrons, and dxy + dx²−y² − (dxz + dyz)/2 − dz² is −0.09, with z along the axis of Vzz. These counts move charge from anions to cations, so they compare only between sites with like neighbours, and to about 0.03 electron. A positive imbalance makes Vzz more positive, but uneven p orbitals, which aren't counted, often outweigh it.", "At La1, La2 and Te, a coarser mesh of k-points may change the gradient by up to a quarter, or by 0.04 × 10²¹ V/m² where it is small.", "Where the asymmetry is near 1, Vzz's sign and axis say little."]}, "run_times": {"this_property": ["r²SCAN+rVV10 single point with electric field gradients, 2 runs (9 atoms, spin-polarised): 90 s (960 k-points) and 2.7 min (1,900 k-points) on 16 vCPUs (AMD EPYC).", "r²SCAN+rVV10 single point (9 atoms, 432 k-points, spin-polarised): 84 s on 16 vCPUs (AMD EPYC).", "Together these used 90 vCPU-minutes."]}}